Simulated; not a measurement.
{"formula": "RbNa2Sn2Br7", "space_group": "Imm2", "property": "Bader charges", "method": {"name": "r²SCAN+rVV10, with Bader's analysis of the density", "program": "our DFT code", "known_error": "In our tests on over 100 crystals, our DFT code's and VASP's mean charges of an element differed by 0.01 e in the median, and by about 0.3 e at most, in perchlorates, where our DFT code's match a calculation with all the electrons."}, "notes": ["Sites are numbered by element in the order of the structure's list, and are given only where an element's atoms differ by 0.05 e or more.", "A Bader charge is not an oxidation state: in a salt it's usually smaller, and in an alloy it also counts how the atoms share the space.", "Our own script averages the atoms' charges, and gives any maximum of the density on a bond between two like atoms of a non-metal or metalloid to those atoms.", "The values leave out spin–orbit coupling.", "The remaining notes are on the crystal's structure and ground state.", "The gap of a halide in r²SCAN+rVV10 is typically 25 to 35% too narrow, by our tests.", "With spin–orbit coupling a gap in r²SCAN+rVV10 is usually too narrow, so it needn't be nearer the real one than the gap without."], "caution": "The crystal's structure or ground state is in some doubt; see the notes after the results.", "structure": {"cell": {"a": 5.845, "b": 22.911, "c": 5.876}, "sites": [["Rb", "2a", 0, 0, 0], ["Na", "4d", 0, 0.2504, 0.476], ["Sn", "4d", 0, 0.3765, 0.9745], ["Br", "2b", 0, 0.5, 0.9401], ["Br", "4d", 0, 0.1181, 0.4718], ["Br", "4d", 0, 0.2453, 0.977], ["Br", "4d", 0, 0.3828, 0.4502]], "relaxed_in": "r²SCAN+rVV10", "starting_structure": "a calculated one from the Alexandria database"}, "values": {"mean_charges_e": {"Rb": 0.91, "Na": 0.87, "Sn": 1.17, "Br": -0.71}, "charges_of_unlike_sites_e": {"Br1": -0.68, "Br2": -0.69, "Br3": -0.78, "Br4": -0.69}, "mean_basin_volumes_Å3": {"Rb": 34.5, "Na": 9.6, "Sn": 22.7, "Br": 41.6}}, "ground_state": {"method": "r²SCAN+rVV10", "program": "our DFT code", "energy_above_hull_meV_per_atom": 49, "magnetic_order": "none"}, "notes_on_the_results": {"notes": ["The remaining notes are on the crystal's structure and ground state.", "The crystal's relaxation moved far from the starting structure."]}, "run_times": {"this_property": ["Our DFT code, r²SCAN+rVV10 single point with Bader charges (12 atoms, 100 k-points): 73 s on 4 vCPUs (Intel Xeon)."]}}